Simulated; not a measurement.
{"formula": "Ce2Zr2O7", "space_group": "Fd-3m", "property": "magnetic ground state among collinear orders", "method": {"name": "r²SCAN+U (U = 1 eV on Ce)", "program": "dft", "known_error": "On oxides and halides of Ce and uranium we have tested it on only two measured magnets, which are too few to give its error."}, "notes": ["The moments are spins alone, and a site's is that within a sphere whose radius is about 0.4 of its atom's shortest bond.", "In our tests on UO₂, CeO₂ and CeF₃, the gap in r²SCAN+U was about 1 to 3 eV too narrow (against the measured gaps in Chen and Kaltsoyannis, J. Phys. Chem. C 126, 11426, 2022; Lukens et al., Chemical Science, 2023; and Itoh et al., Journal of Luminescence, 2009)."], "caution": "Some of these results are doubtful; see the notes after them.", "values": {"magnetic_order": "ferromagnetic", "kind_of_order_is_decided_in_this_method": false, "net_moment_μB_per_formula_unit": 2.0, "magnetisation_T": 0.15, "site_moments_μB": {"Ce": 0.93}, "list_of_orders": [{"order": "parallel spins", "energy_meV_per_magnetic_atom": 0}, {"order": "spins opposed in 1/3 of the Ce–Ce pairs at 3.80 Å and 2/3 at 6.59 Å", "energy_meV_per_magnetic_atom": 0.1}, {"order": "spins opposed in half of the Ce–Ce pairs at 3.80 Å and half at 6.59 Å", "energy_meV_per_magnetic_atom": 0.2}, {"order": "spins opposed in 2/3 of the Ce–Ce pairs at 3.80 Å and 1/3 at 6.59 Å", "energy_meV_per_magnetic_atom": 0.2}]}, "structure": {"origin_choice": 2, "cell": {"a": 10.756}, "sites": [["Ce", "16c", 0, 0, 0], ["Zr", "16d", 0.5, 0.5, 0.5], ["O", "8a", 0.125, 0.125, 0.125], ["O", "48f", 0.4171, 0.125, 0.125]], "relaxed_in": "r²SCAN+U (U = 1 eV on Ce)", "starting_structure": "a calculated one from the Materials Project"}, "ground_state": {"method": "r²SCAN+U", "program": "dft", "energy_above_hull_meV_per_atom": 0}, "notes_on_the_results": {"notes": ["By their coarse meshes of k-points, the list's energies can be several meV off.", "The lowest orders that were compared lie within 1 meV per magnetic atom of each other, so in this method the crystal would order only below about 10 K, if at all, unless other pairs of spins couple more strongly.", "The magnetic order is undecided, since the lowest states are too close to rank with confidence. One of them has opposed spins and no net moment, and the values are for another.", "This is the lowest state found from six collinear starts. The list's distances and energies, per Ce, are from rougher runs with fewer k-points, on the structure relaxed from parallel spins. With the full k-points, and relaxed only where that promised a gain, the best other state lies 0.1 meV per Ce higher. In the rougher runs, an opposed order at +0.2 meV per Ce has a gap in r²SCAN+U that is 0.05 eV wider than parallel spins'. The list leaves out further states, from +0.3 up.", "An order of the f orbitals shifts atoms by up to 0.01 Å, which is averaged out in the structure that is given.", "The electrons with a U may settle in several states, and this is the lowest that a search found in this cell. The orbitals with a U have less symmetry than the starting structure, and the atoms were free to follow. The moment on Ce is the spin alone, without the orbital moment, which opposes the spin and is usually larger. A run that starts from free atoms' orbitals, with high parallel spins, ends instead in a metal. That lies 72 meV per atom above the lowest state that a search of the orbitals finds, with both on a starting guess that a learned potential had relaxed and DFT hadn't."]}}